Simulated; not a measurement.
{"formula": "Cs2W3O9(TeO3)", "space_group": "P6_3", "property": "relaxed structure and ground state", "method": {"name": "PBE", "program": "dft", "in_general": "The crystal is relaxed with density functional theory in a plane-wave PAW code, using PBE, a GGA functional, with spin. DFT starts from a learned potential's guess (PET-MAD or PET-OMat) where that lies near the starting structure, and from the starting structure too where the guess goes far. A few collinear magnetic orders are tried wherever a moment survives, and the relaxation keeps the starting symmetry unless such an order lowers it. All this is at 0 K, for perfectly ordered crystals, without zero-point energy, spin–orbit coupling, a Hubbard U or long-range dispersion forces."}, "values": {"volume_Å3_per_atom": 17.06, "density_g_per_cm3": 6.15, "formation_energy_eV_per_atom": -2.028, "band_gap_eV": 2.89, "least_direct_gap_eV": 2.91, "magnetic_order": "none"}, "structure": {"cell": {"a": 7.409, "c": 12.92}, "sites": [["Cs", "2b", "1/3", "2/3", 0], ["Cs", "2b", "1/3", "2/3", 0.3684], ["W", "6c", 0.1466, 0.3376, 0.6715], ["Te", "2a", 0, 0, 0.441], ["O", "6c", 0.0904, 0.5481, 0.6371], ["O", "6c", 0.1212, 0.2466, 0.1779], ["O", "6c", 0.1284, 0.8643, 0.5094], ["O", "6c", 0.1908, 0.3824, 0.8051]], "relaxed_in": "PBE", "starting_structure": "a measured one from the Crystallography Open Database", "before_relaxation": {"space_group": "P6_3", "cell": {"a": 7.328, "c": 12.408}, "sites": [["Cs", "2b", "1/3", "2/3", 0], ["Cs", "2b", "1/3", "2/3", 0.3569], ["W", "6c", 0.1459, 0.3387, 0.6635], ["Te", "2a", 0, 0, 0.4269], ["O", "6c", 0.0883, 0.5483, 0.6253], ["O", "6c", 0.1226, 0.2493, 0.1731], ["O", "6c", 0.1284, 0.8664, 0.4988], ["O", "6c", 0.1942, 0.39, 0.8012]]}}, "measured": ["Measured at an unlisted temperature: a = 7.328 Å and c = 12.408 Å (Zhao et al., Crystal Growth & Design, 2015; COD 4513481). The relaxed volume is 6.4% larger. In the measured cell, the relaxed fractional coordinates put every atom within 0.10 Å of its measured place."], "notes_on_the_results": {"notes": ["Relaxed Cs₂W₃O₉(TeO₃): space group P6_3, 36 atoms in the primitive cell, 17.06 Å³ per atom, 6.15 g/cm³", "Neighbours: Cs1 has 15 O at 3.11 to 3.76 Å. Cs2 has 15 O (3 at 3.16 and 12 at 3.65 to 3.81 Å) [3 more O at 4.04 Å]. W has 6 O at 1.76 to 2.15 Å [WO₆ octahedron, uneven bonds, angles 80 to 100°]. Te has 3 O at 1.91 Å [TeO₃ trigonal pyramid]. O1 has 2 W at 1.86 and 2.05 Å (140° apart) and 1 Cs at 3.25 Å. O2 has 2 W at 1.85 and 2.05 Å (150° apart) and 2 Cs at 3.54 and 3.65 Å. O3 has 1 Te at 1.91 Å, 1 W at 2.15 Å (Te–O–W 130°) and 3 Cs (1 at 3.16, 1 at 3.71 and 1 at 3.76 Å). O4 has 1 W at 1.76 Å and 3 Cs (1 at 3.11, 1 at 3.80 and 1 at 3.81 Å). The shortest W–W distance is 3.67 Å.", "Formation energy: −2.028 eV per atom, from bcc Cs (space group Im-3m), bcc W (space group Im-3m), trigonal Te (space group P3_121) and O₂ molecules.", "Magnetism: no moments survive from a start with parallel spins.", "Band gap (PBE): 2.89 eV, indirect, from K to Γ. The least direct gap is 2.91 eV, at Γ."]}, "run_times": {"this_calculation": ["The learned potential PET-MAD, first guess at the structure, which DFT may not use (36 atoms): 14 s on 4 vCPUs (Intel Xeon).", "PBE single point, 2 runs (36 atoms): 38 s (75 k-points) and 51 s (18 k-points, spin-polarised) on 4 vCPUs (AMD EPYC).", "PBE relaxation (36 atoms, 18 k-points, 8 steps): 15 s on 16 vCPUs (AMD EPYC).", "PBE single point with band energies (36 atoms, 18 k-points, bands at 25 k-points): 12 s on 16 vCPUs (AMD EPYC).", "PBE single point with band energies (36 atoms, 18 k-points, bands at 8 k-points): 43 s on 4 vCPUs (AMD EPYC).", "Together these used 17 vCPU-minutes."]}}